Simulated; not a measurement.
{"formula": "Sr3SnO", "space_group": "Pm-3m", "property": "core-level binding energy in X-ray photoemission", "of": {"line": "Sr 3d5/2"}, "method": {"name": "HSE06 without the valence electrons' spin–orbit coupling, with a core electron lifted to the Fermi level on one atom in a supercell of 40 atoms, and the valence electrons relaxed (ΔSCF)", "program": "dft", "known_error": "In our tests without moments, this calculation in HSE06 put 15 measured lines of elements past Ti too low by 0.4 to 2.8 eV, so only differences between one element's crystals should be set against measurements."}, "notes": ["The energies are the calculation's own, with no measured line to set their scale. In the supercell, the DFT code's search for a lower state of the electrons was off. Satellites, vibrations and surfaces are left out."], "caution": "Some of these results are doubtful; see the notes after them.", "structure": {"cell": {"a": 5.121}, "sites": [["Sr", "3c", 0, 0.5, 0.5], ["Sn", "1a", 0, 0, 0], ["O", "1b", 0.5, 0.5, 0.5]], "relaxed_in": "r²SCAN+rVV10", "starting_structure": "a calculated one from the Materials Project"}, "values": {"binding_energy_from_the_fermi_level_eV": 132.88, "counted_from": "the Fermi level"}, "ground_state": {"method": "r²SCAN+rVV10", "program": "dft", "energy_above_hull_meV_per_atom": 0, "magnetic_order": "none"}, "notes_on_the_results": {"notes": ["The crystal has few states at the Fermi level, so the lifted electron may raise that level in the supercell, and the energy with it. In r²SCAN such crystals' lines lay up to 0.8 eV above those with the electron taken out.", "The same calculation in plain r²SCAN gives 134.21 eV. Part of that difference is the core's own, and alike in all of the element's crystals.", "The remaining notes are on the crystal's structure and ground state.", "The ground state's bands, in r²SCAN+rVV10, touch or overlap only slightly, and that functional can close a real gap."]}, "run_times": {"this_property": ["HSE06 single point (5 atoms, 6×6×6 k-mesh): 16 s on 16 vCPUs (AMD EPYC).", "HSE06 ΔSCF core-level binding energy from a ground state and a spin-polarised core-hole run (40 atoms, 3×3×3 k-mesh): 9.6 min on 32 vCPUs (AMD EPYC).", "r²SCAN+rVV10 single point (5 atoms, 6×6×6 k-mesh): 7 s on 4 vCPUs (AMD EPYC).", "r²SCAN single point (5 atoms, 6×6×6 k-mesh): 7 s on 4 vCPUs (AMD EPYC).", "r²SCAN ΔSCF core-level binding energy from a ground state and a spin-polarised core-hole run (40 atoms, 3×3×3 k-mesh): 60 s on 16 vCPUs (AMD EPYC).", "Together these used 5.5 vCPU-hours."]}}